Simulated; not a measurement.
{"material": "amorphous Nb₂₁Bi₆Te₇₃ oxide", "family": "optical oxide films and glasses", "design": {"base": "Te", "second": "Bi", "second_percent": 6, "third": "Nb", "third_percent": 21, "fourth": null, "fourth_percent": 0}, "nominal_atomic_percent": {"Bi": 1.95, "Nb": 6.83, "O": 67.48, "Te": 23.74}, "method": "One cell of this glass, which learned potentials quenched from the melt and DFT then relaxed. One cell's values scatter about the glass's. Springs kept the hot anions from pairing. So fast a quench leaves more disorder than a real glass has, and the composition may really crystallise or unmix. VASP then calculated the cells in r²SCAN+rVV10 at one k-point, without spin. A cell counts as relaxed if no force is over 0.15 eV/Å. A learned potential proposes how the ions follow a strain or a field, and directions in which it slides are pinned. That can leave one cell's modulus a fifth too high. The moduli are Voigt's averages, an upper bound. Neighbours are counted within 1.32 times the cation's usual distance to its three nearest anions, and their means are over the cations. The mean bond length averages each kind of bond's median. The formation energy is from the elements' crystals and molecules, whose runs had their own cutoff and k-meshes, with no correction. The electrons' responses are plain r²SCAN's. The spectrum is of independent electrons on a finer mesh, with the empty bands raised by HSE06's shift. Tauc's line is fitted where α is 30,000 to 200,000 per cm, and no gap is given where it ends well below the cells' lowest transitions. The index is at 633 nm, from ε∞ in a finite field, with that spectrum's dispersion.", "check_against_measurements": {"summary": "Against measurements on dense films and bulk glasses of oxides and oxynitrides, this method's mean error, and its root-mean-square error in a change, were: density 1% low and 5% (45 cases); Young's modulus 18% low and 21% (29 cases); index 1% high and 3% (34 cases); dielectric constant κ 3% low and 37% (76 cases); Tauc gap 13% low and 23% (31 cases, and 1 with no value). Over amorphous materials of all sorts, they were 1% high and 2% for 50 bond lengths, and 1% high and 13% for 53 coordination numbers. No formation energy or thermal conductivity was compared.", "properties": {"density": {"bar": "met", "least_change_taken_as_resolved": "12%"}, "Young's modulus": {"bar": "missed, with an error in a change of 21% (23% among films), against a bar of 11% and 64% for predicting no change", "least_change_taken_as_resolved": "26%"}, "refractive index": {"bar": "missed, with an error in a change of 4.1% among films, against a bar of 3.5% and 19% for predicting no change", "least_change_taken_as_resolved": "7%"}, "dielectric constant κ": {"bar": "missed, with an error in a change of 37% (45% among films), against a bar of 15% and 90% for predicting no change", "least_change_taken_as_resolved": "57%"}, "Tauc gap": {"bar": "missed, with an error in a change of 23%, against a bar of 9% and 39% for predicting no change", "least_change_taken_as_resolved": "26%"}, "mean bond length": {"bar": "missed, with an error in a change of 2.7% among films, against a bar of 2% and 22% for predicting no change", "least_change_taken_as_resolved": "4%"}, "mean coordination number": {"bar": "missed, with an error in a change of 13% (15% among films), against a bar of 10% and 69% for predicting no change", "least_change_taken_as_resolved": "17%"}}}, "atoms_in_the_cell": {"Bi": 1, "Nb": 7, "O": 67, "Te": 24}, "density_g_per_cm3": 5.412, "youngs_modulus_gpa": 53.557, "mean_coordination": 4.469, "mean_bond_length_angstrom": 1.982, "formation_energy_ev_per_atom": -1.544, "bulk_modulus_gpa": 36.786, "shear_modulus_gpa": 21.297, "failures": [], "structure_from_the_learned_potential": {"cubic_cell_side_angstrom": 11.422, "positions_angstrom": {"Bi": [[8.764, 1.49, 7.672]], "Nb": [[1.424, 2.482, 9.067], [8.323, 6.44, 2.296], [11.367, 5.44, 2.74], [5.048, 1.35, 8.662], [3.5, 4.901, 4.068], [8.692, 5.072, 7.564], [9.556, 8.766, 7.313]], "O": [[6.241, 7.086, 10.375], [9.385, 1.43, 9.78], [5.756, 8.482, 5.954], [7.805, 8.763, 8.633], [9.324, 4.904, 3.1], [6.107, 5.397, 8.224], [3.667, 7.373, 7.014], [1.541, 10.351, 7.825], [7.881, 4.909, 5.79], [4.175, 4.959, 2.239], [5.11, 4.779, 11.26], [10.886, 9.058, 6.033], [1.671, 1.608, 10.83], [2.901, 0.645, 3.14], [0.136, 3.44, 10.27], [7.478, 1.963, 5.714], [1.754, 4.939, 3.148], [11.203, 5.775, 4.736], [8.164, 9.699, 6.219], [5.864, 11.094, 5.482], [8.104, 3.445, 8.366], [1.109, 6.866, 1.628], [0.705, 3.28, 5.661], [1.392, 10.433, 5.003], [10.624, 8.585, 9.045], [9.282, 9.863, 3.407], [8.027, 2.512, 2.858], [8.533, 5.94, 9.288], [10.147, 7.011, 2.244], [4.334, 10.849, 8.023], [9.793, 10.728, 8.15], [2.874, 1.286, 8.597], [0.237, 1.526, 8.044], [8.062, 7.448, 4.174], [4.853, 1.987, 6.763], [11.125, 3.356, 3.171], [4.472, 10.425, 1.491], [0.364, 9.162, 0.022], [0.208, 10.97, 2.509], [9.286, 6.979, 7.037], [10.32, 4.348, 7.225], [2.561, 5.248, 5.657], [7.486, 8.208, 1.836], [7.574, 2.363, 0.189], [4.797, 3.213, 9.105], [5.501, 1.745, 1.905], [2.241, 3.912, 8.192], [7.97, 5.705, 0.661], [6.821, 0.874, 8.45], [2.314, 9.229, 2.928], [3.24, 8.725, 9.396], [3.605, 5.955, 9.162], [9.929, 1.109, 3.965], [4.6, 0.51, 10.321], [6.813, 5.479, 3.199], [7.173, 10.85, 2.151], [3.269, 2.946, 4.307], [5.227, 4.458, 4.935], [2.099, 1.106, 6.002], [1.557, 6.771, 10.396], [10.38, 2.081, 0.752], [4.202, 6.89, 4.235], [1.736, 7.739, 5.144], [11.223, 4.685, 0.978], [9.089, 10.171, 10.909], [6.309, 9.664, 10.886], [2.485, 4.143, 0.049]], "Te": [[7.434, 9.257, 3.456], [5.995, 11.291, 0.675], [3.571, 5.607, 0.538], [2.939, 10.781, 9.315], [6.834, 5.293, 10.153], [9.836, 0.05, 2.365], [10.667, 10.343, 9.92], [7.729, 8.463, 10.521], [3.666, 8.32, 5.375], [0.679, 5.076, 6.256], [5.759, 1.583, 5.156], [6.616, 3.198, 1.667], [9.34, 2.963, 10.821], [2.311, 7.306, 8.606], [4.297, 4.624, 7.881], [0.576, 11.411, 6.57], [1.659, 1.981, 4.316], [9.45, 3.127, 4.063], [6.415, 9.896, 7.0], [0.071, 7.29, 0.083], [6.523, 6.001, 5.0], [2.492, 10.777, 1.846], [0.598, 8.926, 4.181], [0.886, 2.997, 0.668]]}}, "structure_relaxed_by_dft": {"cubic_cell_side_angstrom": 11.528, "positions_angstrom": {"Bi": [[8.887, 1.508, 7.855]], "Nb": [[1.322, 2.466, 9.055], [8.396, 6.473, 2.405], [11.453, 5.405, 2.833], [5.041, 1.384, 8.721], [3.494, 4.888, 4.092], [8.85, 5.117, 7.638], [9.531, 8.82, 7.542]], "O": [[6.297, 7.104, 10.532], [9.456, 1.5, 9.986], [5.626, 8.498, 6.241], [7.796, 8.784, 8.815], [9.411, 4.894, 3.175], [5.952, 5.413, 8.429], [3.147, 7.482, 6.859], [1.606, 10.32, 7.739], [7.93, 4.91, 5.944], [4.262, 4.933, 2.257], [5.134, 4.792, 11.322], [11.017, 9.284, 6.49], [1.675, 1.678, 10.878], [3.084, 0.677, 3.214], [0.177, 3.529, 10.383], [7.56, 1.813, 5.839], [1.814, 4.906, 3.153], [11.355, 5.706, 4.813], [8.154, 9.629, 6.366], [5.926, 11.09, 5.552], [8.242, 3.545, 8.486], [1.12, 7.119, 1.805], [0.792, 3.274, 5.772], [1.41, 10.154, 4.891], [10.553, 8.74, 9.325], [9.478, 10.015, 3.412], [8.075, 2.523, 2.978], [8.478, 6.032, 9.308], [10.267, 6.953, 2.268], [4.352, 11.042, 7.964], [9.679, 10.868, 8.36], [2.769, 1.265, 8.59], [0.021, 1.63, 8.179], [8.231, 7.635, 4.188], [4.923, 1.921, 6.808], [11.199, 3.367, 3.232], [4.695, 10.678, 1.485], [11.479, 9.286, 0.367], [0.314, 11.181, 2.57], [9.481, 7.026, 7.161], [10.501, 4.383, 7.32], [2.557, 5.275, 5.646], [7.677, 8.296, 1.844], [7.788, 2.49, 0.291], [4.625, 3.236, 9.166], [5.667, 1.737, 1.783], [2.16, 3.975, 8.205], [7.986, 5.744, 0.797], [6.835, 1.033, 8.664], [2.534, 9.518, 2.496], [3.497, 8.852, 9.194], [3.476, 6.073, 9.223], [10.039, 1.132, 3.98], [4.533, 0.415, 10.307], [6.912, 5.549, 3.37], [7.372, 10.96, 2.03], [3.346, 2.961, 4.438], [5.292, 4.456, 5.065], [2.06, 0.888, 5.903], [1.778, 7.473, 10.734], [10.565, 2.205, 0.781], [4.386, 6.822, 4.365], [1.939, 7.691, 4.358], [11.487, 4.764, 1.05], [8.909, 10.36, 11.022], [6.313, 9.617, 11.131], [2.501, 4.308, 0.022]], "Te": [[7.653, 9.334, 3.459], [6.273, 11.382, 0.561], [3.687, 5.648, 0.596], [2.946, 10.888, 9.233], [6.834, 5.312, 10.191], [10.033, 0.076, 2.386], [10.515, 10.528, 10.099], [7.762, 8.47, 10.695], [3.629, 8.328, 5.28], [0.717, 5.088, 6.363], [5.858, 1.471, 5.238], [6.744, 3.226, 1.723], [9.521, 3.07, 10.974], [2.264, 7.526, 8.783], [4.134, 4.672, 7.999], [0.529, 11.029, 6.35], [1.71, 2.011, 4.442], [9.54, 3.12, 4.132], [6.392, 9.945, 7.117], [0.108, 7.438, 0.195], [6.493, 5.948, 5.164], [2.852, 11.242, 1.678], [0.903, 8.963, 3.388], [0.996, 3.05, 0.616]]}}, "run_times": ["melt and quench on the learned potential PET-MAD-S 1.6 (with VASP's single points, to correct its pressure), 6 runs (98 to 102 atoms): 4,016 to 4,858 s each on 4 vCPUs (Intel Xeon).", "r²SCAN+rVV10 relaxation in VASP, 6 runs (98 to 102 atoms): 538 to 2,658 s each on 16 vCPUs (AMD EPYC).", "r²SCAN response to a field in VASP, 4 runs (98 to 102 atoms): 2,213 to 3,936 s each on 16 vCPUs (AMD EPYC).", "r²SCAN+rVV10 force constants in VASP, 4 runs (98 to 102 atoms): 483 to 902 s each on 16 vCPUs (AMD EPYC).", "r²SCAN+rVV10 elastic constants in VASP, 6 runs (98 to 102 atoms): 678 to 3,002 s each on 16 vCPUs (AMD EPYC).", "HSE06 levels in VASP, 4 runs (98 to 102 atoms): 234 to 333 s each on 16 vCPUs (AMD EPYC).", "r²SCAN optical spectrum in VASP, 4 runs (98 to 102 atoms): 842 to 1,500 s each on 16 vCPUs (AMD EPYC).", "r²SCAN response to a field in VASP (again, by damped steps, as the Born charges had missed their sum rule) (102 atoms): 6,031 s on 16 vCPUs (AMD EPYC)."]}